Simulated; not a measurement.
{"formula": "Sr1.5Ca0.5CuO3", "space_group": "Immm", "property": "random alloy", "of": {"alloy": "(Sr1-xCax)2CuO3", "x": 0.25}, "method": {"name": "r²SCAN on a special quasirandom cell of 60 atoms, at 0 K and without the entropy of mixing; the gap is HSE06's without spin–orbit coupling, from that cell's highest filled level to its lowest empty one", "program": "The DFT code, and icet 4.0 for the arrangement", "known_error": "In our tests on nine magnetic oxides of copper, HSE06's gap was always wider than the measured one, by 1.4 eV on average."}, "notes": ["The gap is that of one small arrangement, whose outermost levels may lie on a few atoms, so it can differ in a larger cell.", "Without a U, r²SCAN's gap in a compound with moments on an open d shell can be several times too narrow, or missing.", "r²SCAN can choose the wrong magnetic order for an end member, or give one to a crystal that really has none.", "The distances are means over each shared site's 7 nearest atoms.", "The formation energy is relative to fcc Sr (ferromagnetic in r²SCAN, unlike the real metal; the moments lower it by about 8 meV per atom), fcc Ca, fcc Cu and O₂ molecules."], "values": {"band_gap_eV": 3.15, "mixing_energy_meV_per_atom": 11.0, "interaction_parameter_eV_per_shared_site": 0.176, "formation_energy_eV_per_atom": -2.332, "net_spin_moment_μB_per_atom": 0.0, "mean_sizes_of_spin_moments_in_atomic_spheres_μB": {"Cu": 0.46}, "density_g_per_cm3": 5.21, "volume_Å3_per_atom": 13.97, "volume_above_vegards_law_percent": 0.2, "mean_nearest_neighbour_distances_Å": {"Sr–O": 2.58, "Ca–O": 2.51}}, "structure": {"cell": {"a": 3.449, "b": 3.882, "c": 12.519}, "sites": [[{"Sr": 0.75, "Ca": 0.25}, "4i", 0, 0, 0.3523], ["Cu", "2a", 0, 0, 0], ["O", "2d", 0.5, 0, 0.5], ["O", "4i", 0, 0, 0.1559]], "relaxed_in": "r²SCAN", "starting_structure": "one between the relaxed Sr2CuO3 and Ca2CuO3, both begun in the structure of Sr2CuO3, which is a measured one from the Crystallography Open Database"}, "ground_state": {"method": "r²SCAN", "program": "dft", "energy_above_hull_meV_per_atom": 11}, "notes_on_the_results": {"notes": ["The cell's spins were started in the antiferromagnetic order that was found for Sr2CuO3. No other start was tried, so a lower state may exist, and a real alloy's spins may be disordered. The mixing energy is taken from each end member's own lowest state, which for Ca2CuO3 is antiferromagnetic.", "The structure is the supercell's average, in Sr2CuO3's symmetry, and the atoms lie up to 0.16 Å from its sites. A learned potential took the relaxation's first steps, and DFT finished it.", "Another structure of this formula, one from the Materials Project in space group Cm, is level with the crystal, and has nearly the same volume."]}, "run_times": {"this_property": ["r²SCAN single point, 23 runs: from 4 s (6 atoms, 336 k-points, light settings) to 14 s (12 atoms, 196 k-points, spin-polarised, light settings) on 4 vCPUs, summing to 2.9 min.", "r²SCAN single point, 10 runs (spin-polarised): from 5 s (12 atoms, 200 k-points, light settings) to 3.8 min (60 atoms, 48 k-points) on 16 vCPUs (AMD EPYC), summing to 5.4 min.", "r²SCAN relaxation, 4 runs: from 10 s (6 atoms, 480 k-points, 5 steps) to 16 s (12 atoms, 60 k-points, spin-polarised, 6 steps) on 4 vCPUs, summing to 49 s.", "r²SCAN relaxation, 7 runs: from 8 s (6 atoms, 1,125 k-points, 5 steps) to 77 s (60 atoms, 12 k-points, spin-polarised, 4 steps) on 16 vCPUs (AMD EPYC), summing to 2.2 min.", "r²SCAN single point with band energies, 9 runs (spin-polarised): from 14 s (12 atoms, 240 k-points, bands at 15 k-points) to 9.7 min (60 atoms, 48 k-points, bands at 114 k-points) on 16 vCPUs (AMD EPYC), summing to 26 min.", "The learned potential PET-MAD, first guess at the structure, which DFT may not use (6 atoms): 10 s on 4 vCPUs (AMD EPYC).", "The learned potential PET-OMat, relaxations of the shaken end members, with the choice of their supercell (60 atoms): 21 s on 4 vCPUs (Intel Xeon).", "icet and the learned potential PET-OMat, search for a special quasirandom structure, and its relaxation to start DFT from (60 atoms): 33 s on 4 vCPUs (AMD EPYC).", "HSE06 single point with band energies (60 atoms, 8 k-points, bands at 3 k-points, spin-polarised): 3.9 min on 32 vCPUs (AMD EPYC).", "Together these used 11 vCPU-hours.", "Its runs, timed or not, include those on its pure end members."]}}